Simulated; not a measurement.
{"formula": "CaGeO3", "space_group": "P-1", "property": "point defect", "of": {"defect": "V on Ge's site", "site": ["Ge", "2i", 0.2251, 0.1063, 0.3184]}, "method": {"name": "r²SCAN supercell at one k-point, searched from several starting structures in PBEsol, corrected for its size, and set against HSE06's band edges", "program": "VASP 6.6.1, with our DFT code for the band edges and the permittivity, and pydefect 0.10.1 for the correction", "known_error": "Twenty-nine levels of Ti to Cu, nearly all in tetrahedral semiconductors, were 0.2 eV from measured ones on average, but both in gaps of over 3.5 eV were 0.8 too high; formation energies were 0.5 eV off for Schottky and Frenkel pairs, nearly all in halides, and a like calculation of neutral oxygen vacancies was 0.8 eV off."}, "notes": ["Only the nearest neighbours are listed, so longer bonds may be left out. An element's sites are numbered in the order in which the structure lists them.", "The remaining notes are on the crystal's structure and ground state.", "A real form can lie above another if it is made at high pressure or temperature. DFT can also misrank two forms, as r²SCAN puts rutile above anatase, and hcp Co above bcc.", "The gap in r²SCAN is typically 20 to 30% too narrow, by our tests."], "caution": "Some of these results are doubtful; see the notes after them.", "values": {"stable_charges": null, "transition_levels": null, "formation_energy_with_fermi_level_at_valence_band_top_eV": null, "formation_energy_with_fermi_level_in_mid_gap_eV": null}, "structure": {"cell": {"a": 7.301, "b": 7.543, "c": 8.135, "alpha": 103.48, "beta": 94.69, "gamma": 90.11}, "sites": [["Ca", "2i", 0.0305, 0.2536, 0.0124], ["Ca", "2i", 0.2586, 0.9268, 0.7078], ["Ca", "2i", 0.2613, 0.426, 0.7084], ["Ge", "2i", 0.2221, 0.5558, 0.3223], ["Ge", "2i", 0.2251, 0.1063, 0.3184], ["Ge", "2i", 0.4466, 0.7738, 0.0945], ["O", "2i", 0.026, 0.5735, 0.192], ["O", "2i", 0.0278, 0.0239, 0.1883], ["O", "2i", 0.2252, 0.6373, 0.538], ["O", "2i", 0.2304, 0.1267, 0.5321], ["O", "2i", 0.2594, 0.3197, 0.2707], ["O", "2i", 0.2892, 0.7257, 0.9194], ["O", "2i", 0.3165, 0.2292, 0.904], ["O", "2i", 0.4186, 0.6296, 0.2387], ["O", "2i", 0.421, 0.9969, 0.2261]], "relaxed_in": "r²SCAN", "starting_structure": "a measured one from the Crystallography Open Database"}, "ground_state": {"method": "r²SCAN", "program": "our DFT code", "energy_above_hull_meV_per_atom": 12, "magnetic_order": "none"}, "notes_on_the_results": {"notes": ["Charges from +1 to −3 were calculated, in a supercell of 60 atoms whose images lie 9.7 Å apart. There, at one mean-value k-point, away from Γ, VASP relaxed 96 defect structures with PBEsol, and then, with r²SCAN, the best at each charge that the defect held. A relaxation stops, often at its first step in the second functional, once it is predicted to gain under 4 meV more in the first or 8 meV in the second, and that gain is counted. One that runs out of steps may have up to 50 meV left. The size correction (after Kumagai and Oba) uses a static permittivity of 7.3 to 8.2 by axis. Each of three sites of Ge had its own search through the charges. The numbers here are for the site Ge2, on which the defect costs least in PBEsol at a charge of +1.", "The band edges are HSE06's, by our DFT code, 5.4 eV apart. Aligned by the mean electrostatic potential, HSE06's valence-band top lies 0.79 eV below r²SCAN's, and its conduction-band bottom 0.36 eV above r²SCAN's, whose gap is 4.28 eV with the supercell's settings. Unless it is said below, a deep level stays put while those edges move, so its depth changes by that edge's shift.", "The defect's levels aren't settled, since at a charge of −3 the whole cell rearranged. Started from the same rearrangement, the perfect supercell gains nothing that matters in PBEsol, so the rearrangement is the defect's own, and reaches too far for this cell.", "The study goes on without counting those runs of the defect, so none of the numbers below is settled. As the Fermi level rises through the gap, the defect's charge goes from +1 to 0, then −1, then −2. (+1/0) lies 3.54 eV above the valence-band top and 1.89 eV below the conduction-band bottom. (0/−1) lies 4.65 eV above the valence-band top and 0.77 eV below the conduction-band bottom. (−1/−2) lies 5.24 eV above the valence-band top and 0.18 eV below the conduction-band bottom. A missing state could only deepen the donor level.", "At a charge of +1, it has 4 O at 1.67 to 1.76 Å, where Ge had 4 O at 1.71 to 1.78 Å. At a charge of 0, with one unpaired electron and 88% of the atoms' spin on one V, it has 4 O at 1.71 to 1.88 Å, where Ge had 4 O at 1.71 to 1.78 Å. At a charge of −1, it has 4 O at 1.65 to 1.81 Å, where Ge had 4 O at 1.71 to 1.78 Å, and one Ge atom has moved 1.1 Å away from the defect's site. At a charge of −2, with one unpaired electron and 86% of the atoms' spin on one V, it has 4 O at 1.68 to 1.88 Å, where Ge had 4 O at 1.71 to 1.78 Å, and one Ge atom has moved 1.1 Å away from the defect's site.", "Formation energy, not settled: −0.13 eV with the Fermi level in mid-gap (−2.84 eV at the valence-band top and −0.26 eV at the conduction-band bottom), under the conditions of growth that favour the defect most, with chemical potentials, counted from the elements at 0 K, of −3.58 eV for V and −0.83 eV for Ge, in equilibrium with solid CaGe₂O₅ from the Materials Project, solid Ca₂GeO₄ from the Materials Project, solid Ca₂V₂O₇ from the Materials Project and solid Ca₃Ge₃V₂O₁₂ from the Materials Project. Where the energy is below zero, the defect would form until it had moved the Fermi level. These energies put the crystal 3 meV per atom above its competing phases of other formulas, which is within the functional's error, so it is taken as level with them, which narrows the chemical potentials' range or fixes them.", "At a charge of 0 the defect can capture a hole from the valence-band top, which frees 3.54 eV. Its luminescence isn't settled, since its levels aren't, so these numbers are only for information. The atoms then move, by 2.2 amu^½ Å in mass-weighted distance, and give 1.35 eV to phonons, so the emission peaks at 2.18 eV. Of that relaxation, 0.41 eV is the correction for the cell's size, mostly for the ions' polarisation beyond it. The motion and its forces are only those within the cell. By the forces that set off that motion, the phonons' mean energy is 78 meV, and so the Huang–Rhys factor is 17. That makes the band 0.76 eV wide at half its height in the cold, and 0.80 eV at 300 K. The two states' parabolas cross 0.88 eV up, which is the classical barrier to capture without light. Any error in HSE06's gap passes into these energies.", "At a charge of −3 at least one starting structure didn't settle, or rearranged the whole cell, and is left out. Where V has a partly filled d or f shell, its levels are less sure, since r²SCAN misplaces such a shell. That near the conduction-band bottom, and at so high a charge, (−1/−2) may not lie in the gap at all, given the error of the correction for the cell's size.", "The levels on the other sites are only for information, and are from r²SCAN's energies, counted from HSE06's valence-band top. On Ge1 it costs 0.11 eV more in mid-gap, and has (+1/0) at 3.48 eV; (0/−1) at 4.95 eV. On Ge3 it costs 0.27 eV more in mid-gap, and has (+1/0) at 3.26 eV; (0/−1) at 4.84 eV; (−1/−2) at 4.86 eV.", "These further numbers aren't settled. Another state at a charge of −3 isn't counted, since the whole cell rearranged. If it is counted, then by r²SCAN's own states, at +1, 0, −1, −2 and −3, (−2/−3) lies 0.10 eV below the conduction-band bottom.", "The remaining notes are on the crystal's structure and ground state.", "The crystal lies 12 meV per atom above another structure of this formula, one from the Materials Project in space group I4_1/a."]}, "run_times": {"this_property": ["Our DFT code, r²SCAN single point (30 atoms, 24 k-points): 8 s on 16 vCPUs (AMD EPYC).", "Our DFT code, HSE06 single point with band energies (30 atoms, 18 k-points, bands at 6 k-points): 3.8 min on 16 vCPUs (AMD EPYC).", "Our DFT code, r²SCAN single point with band energies (30 atoms, 48 k-points, bands at 4 k-points): 12 s on 16 vCPUs (AMD EPYC).", "Our DFT code, r²SCAN DFPT Γ-point phonons, permittivity and Born charges with their ground state (30 atoms, 24 k-points, further k-points of its own for the field's response): 2.0 min on 16 vCPUs (AMD EPYC).", "pydefect, finite-size charge corrections, 101 runs: 1 to 4 s each on 4 vCPUs, summing to 3.0 min.", "Its runs, timed or not, include those on the perfect crystal, and any on an element, but not those behind its hull of competing phases."]}}